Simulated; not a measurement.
{"formula": "Hg2GeSe4", "space_group": "I-4", "property": "electric field gradients and quadrupole couplings", "method": {"name": "r²SCAN+rVV10", "program": "dft", "known_error": "These runs use's own PAW data, which differ from the ground state's."}, "notes": ["The gradients are for atoms at rest. Vzz is the tensor's principal value of largest size. A coupling is the size of eQVzz/h, for the isotope's tabulated quadrupole moment Q (Stone, IAEA, INDC(NDS)-0833, 2021). A site's number counts its element's sites in the structure's order.", "Spin–orbit coupling is left out, which can move the gradients at and beside Hg. In our tests it moved some heavy elements' by next to nothing, and Bi's in Bi₂Se₃ by over half.", "The remaining notes are on the crystal's structure and ground state.", "Without spin–orbit coupling, a narrow gap in r²SCAN+rVV10 of a compound of Sb, Te, Hg or Tl can be too wide as well as too narrow.", "With spin–orbit coupling a gap in r²SCAN+rVV10 is usually too narrow, so it needn't be nearer the real one than the gap without."], "values": {"sites": {"Hg1": {"Vzz_1e21_V_per_m2": 8.59, "asymmetry": 0.0, "Vzz_axis": "along c", "isotope": "201Hg", "quadrupole_coupling_size_MHz": 80.4, "highest_NQR_line_MHz": 40.2}, "Hg2": {"Vzz_1e21_V_per_m2": 4.51, "asymmetry": 0.0, "Vzz_axis": "along c", "isotope": "201Hg", "quadrupole_coupling_size_MHz": 42.2, "highest_NQR_line_MHz": 21.1}, "Ge": {"Vzz_1e21_V_per_m2": -0.7, "asymmetry": 0.0, "isotope": "73Ge", "quadrupole_coupling_size_MHz": 3.32, "highest_NQR_line_MHz": 0.553}, "Se": {"Vzz_1e21_V_per_m2": 23.0, "asymmetry": 0.53}}}, "structure": {"cell": {"a": 5.723, "c": 11.285}, "sites": [["Hg", "2a", 0, 0, 0], ["Hg", "2c", 0, 0.5, 0.25], ["Ge", "2b", 0, 0, 0.5], ["Se", "8g", 0.1909, 0.2611, 0.632]], "relaxed_in": "r²SCAN+rVV10", "starting_structure": "a measured one from the Crystallography Open Database"}, "ground_state": {"method": "r²SCAN+rVV10", "program": "dft", "energy_above_hull_meV_per_atom": 0, "magnetic_order": "none"}, "notes_on_the_results": {"notes": ["We haven't compared a gradient at Hg1 and Hg2 with measurement, so the known error doesn't cover it.", "The remaining notes are on the crystal's structure and ground state.", "An estimate puts this formula's other structure higher. It rests on a stored DFT result in the DFT code's r²SCAN, shifted by a fit to the scale of the DFT code's r²SCAN+rVV10. Only the shift depends on a structure that a learned potential relaxed."]}, "run_times": {"this_property": ["r²SCAN+rVV10 single point with electric field gradients (7 atoms, 200 k-points): 23 s on 4 vCPUs (Intel Xeon)."]}}